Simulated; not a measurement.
{"formula": "ScCo6Al5", "space_group": "Cmmm", "property": "plasma frequency and Fermi velocity", "method": {"name": "r²SCAN", "program": "The DFT code and BoltzTraP2 26.3.1", "known_error": "In our tests on 28 metals, its plasma frequencies missed the measured ones by 13% in the median and were mostly too high, most of all in the magnets Fe and FeSn, at 1.7 and 2.6 times the measured."}, "notes": ["BoltzTraP2 interpolated the bands from 1505 irreducible k-points. The sums over the Fermi surface are at 300 K, without spin–orbit coupling, averaged over magnetic domains. The plasma frequency is Drude's, unscreened. All electrons are taken to have one mean free path λ, which isn't calculated. Correlations that make electrons heavier are left out.", "These are the figures of the magnetic order that is given, and can change much with that order.", "The remaining notes are on the crystal's structure and ground state.", "r²SCAN puts the magnetic metals Cr, Fe and Co too low in energy beside many of their compounds, so one that has been made can seem unstable, most of all where that element is among its competing phases.", "r²SCAN can give a metal moments that are too large, or that the real one lacks, and can choose the wrong order."], "caution": "The crystal's structure or ground state is in some doubt; see the notes after the results.", "structure": {"cell": {"a": 4.091, "b": 12.275, "c": 5.733}, "sites": [["Sc", "2a", 0, 0, 0], ["Co", "4l", 0, 0.5, 0.2609], ["Co", "8n", 0, 0.1702, 0.2572], ["Al", "2d", 0, 0, 0.5], ["Al", "4i", 0, 0.3314, 0], ["Al", "4j", 0, 0.3347, 0.5]], "relaxed_in": "r²SCAN", "starting_structure": "a calculated one from the Alexandria database"}, "values": {"plasma_frequency_eV": 3.35, "rms_fermi_velocity_1e5_m_per_s": 5.21, "resistivity_times_mean_free_path_1e-16_ohm_m2": 24.1, "lowest_plasma_frequency_eV": 2.82, "highest_plasma_frequency_eV": 3.65, "resistivity_times_mean_free_path_along_best_axis_1e-16_ohm_m2": 20.4, "resistivity_times_mean_free_path_along_worst_axis_1e-16_ohm_m2": 34.0}, "ground_state": {"method": "r²SCAN", "program": "dft", "energy_above_hull_meV_per_atom": 21, "magnetic_order": "antiferromagnetic"}, "notes_on_the_results": {"notes": ["The plasma frequency is 3.65 eV along a, 3.52 along b and 2.82 along c, with a root mean square of 3.35. On their own k-mesh, these sums have 0.19 states per eV and atom at the Fermi level.", "The resistivity times λ is 20.4 × 10⁻¹⁶ Ω m² along a, 21.7 along b and 34.0 along c, with a harmonic mean of 24.1.", "The remaining notes are on the crystal's structure and ground state.", "In its magnetic order, a distortion strains the crystal by up to 1.4%, which is averaged out in the structure that is given."]}, "run_times": {"this_property": ["r²SCAN single point with band energies, 12 runs (24 atoms, 288 k-points, spin-polarised): from 70 s to 2.3 min (both of those: bands at 301 k-points) on 16 vCPUs (AMD EPYC), summing to 21 min.", "BoltzTraP2, band interpolation and Boltzmann transport, 4 runs (24 atoms, 14 bands): from 5 s (84 irreducible k-points) to 17 s (1,505 irreducible k-points) on 4 vCPUs (AMD EPYC), summing to 36 s.", "Together these used 5.6 vCPU-hours."]}}